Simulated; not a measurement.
{"property": "binding energies and charge levels of a defect pair", "host": "silicon", "formula": "Si", "space_group": "Fd-3m", "defect": "Ga on a site of Si next to Pt on a site of Si", "symbol": "Ga_Si–Pt_Si", "method": "The defects' values and the gaps are calculated by DFT, and not measured. The main ones are the hybrid HSE06's, with r²SCAN's beside them where those were obtained. The program is the DFT code, a plane-wave PAW code, at 420 eV, with one mean-value k-point in each supercell. In every functional the cell is held at r²SCAN's lattice, and the host's sites and the distances between them are r²SCAN's. At each charge r²SCAN relaxed many starts in the small cell (sites, bonds made or broken, spins and random moves), and the best of those in the main cell. HSE06 then relaxed the best few at the charges that might be stable, with further starts where a carrier might settle on one atom. In the main cell the lowest states' energies add r²SCAN's change from that k-point to a 2×2×2 mesh. Charged cells have Kumagai and Oba's correction (Phys. Rev. B 89, 195205), by our own code, with the static permittivity. Band edges are the perfect crystal's in the same functional, a hybrid's from a coarse mesh plus r²SCAN's change to a fine one, and they aren't shifted to the measured gap. As a check of the size, r²SCAN's lowest structures were relaxed again in the large cell. There is no spin–orbit coupling, dispersion term or vibrational energy. Each run's spin is collinear and fixed. Open shells with no net spin were tried only on dangling bonds in a covalent crystal, or where some moments had turned over by themselves. Holes on separate anions were mostly tried only with parallel spins, so their net spin is undecided.", "known_error": "Against 60 measured levels of pairs, most of them in Si and none a deep one in an oxide, this method's HSE06 missed by 0.09 eV on average and by at most 0.42, so close levels or spins may be in the wrong order, and 14 of the 60 came out metastable or at or beyond a band's edge. Against 18 measured binding energies HSE06 missed by 0.21 eV on average and by at most 0.74, nearly always binding too strongly. Other functionals' values weren't checked against measurements. Levels in wide-gap oxides and nitrides are probably less sure, since they move with the share of exact exchange. The large cell moved about 95% of r²SCAN's levels and bindings by 0.09 eV or less, though it tends to move a layered host's further. Searching 61 defects again, with three times the random moves, found a lower state in HSE06 for 5 of them, by 0.2 to 0.5 eV, and at 7 of 183 stable charges.", "definitions": "The two parts are nearest neighbours of their kinds of site, and an interstitial lies beside its partner or on an atom beside it. A binding energy is the separate parts' energy less the pair's, so it's positive where they attract. At a fixed charge the parts share it in the cheapest way that their counted states allow, which may leave a hole (h⁺) or an electron (e⁻) to the crystal. At a given Fermi level each has its own stable charge, and electrons come and go at that level. A neutral defect is the lowest of its neutral state and its charged ones with their carriers given to the crystal, at the band's edge or self-trapped. Each charge has the lowest sites, shape and spin that were found for it, so a level may join states on unlike sites. Levels are thermodynamic. Stable charges, structures and unlabelled values are HSE06's. A level at or just beyond an edge is of a localised state, and may lie inside the real gap, above all where HSE06's is too narrow. Another functional's values are for the same charges, from its own valence band, and may lie outside its own gap. They're left out where no such state was obtained in it, or its lowest isn't counted. A state isn't counted if a carrier has over 30% of its weight spread on the far half of the atoms, so shallow, hydrogen-like levels are missing, and such a donor or acceptor shows as charged across the gap. Nor is one in which the host breaks down at an extreme charge, by joining its anions with more holes than the parts bring or by further atoms leaving their sites, though most that have a milder charge's shape do count, as do most pairs with v_O at +2. Such states weren't searched in full. A state's energy is its cell's less the perfect cell's, with its electrons exchanged at the valence band's top and no reservoir for its atoms. Its nearest atoms are in Å from its middle. An atom's moment is the spin in its share of the cell, which can be a neighbour's dangling bond's. A small v is a vacancy.", "notes_with_values_in_HSE06_unless_they_name_another_method": ["Some of these results are doubtful; see the notes after them."], "band_gap_eV": {"HSE06": 1.14, "r2SCAN": 0.77}, "binding_energies": {"at_fixed_charge": [{"reaction": "Ga_Si(-1) + Pt_Si(+2) → Ga_Si–Pt_Si(+1)", "binding_eV": {"HSE06": 1.15, "r2SCAN": 0.98, "r2SCAN_in_the_large_cell": 0.94}}, {"reaction": "Ga_Si(-1) + Pt_Si(+1) → Ga_Si–Pt_Si(0)", "binding_eV": {"HSE06": 0.76, "r2SCAN": 0.63, "r2SCAN_in_the_large_cell": 0.61}}, {"reaction": "Ga_Si(-1) + Pt_Si(0) → Ga_Si–Pt_Si(-1)", "binding_eV": {"HSE06": 0.38, "r2SCAN": 0.28, "r2SCAN_in_the_large_cell": 0.27}}], "by_fermi_level_in_HSE06": [{"fermi_level": "the valence band's top", "reaction": "Ga_Si(-1) + Pt_Si(+2) → Ga_Si–Pt_Si(+1)", "binding_eV": {"HSE06": 1.15}}, {"fermi_level": "mid-gap", "reaction": "Ga_Si(-1) + Pt_Si(0) → Ga_Si–Pt_Si(0) + e⁻", "binding_eV": {"HSE06": 0.57}}, {"fermi_level": "the conduction band's bottom", "reaction": "Ga_Si(-1) + Pt_Si(-1) → Ga_Si–Pt_Si(-1) + e⁻", "binding_eV": {"HSE06": 0.07}}], "between_neutral_defects_in_HSE06": {"binding_eV": {"HSE06": 1.14}, "with_their_carriers_in_the_crystal": ["Ga_Si(-1)"]}}, "stable_charges_in_HSE06": [1, 0, -1], "charge_transition_levels": [{"transition": "(+1/0)", "above_valence_band_eV": {"HSE06": 0.45, "r2SCAN": 0.29, "r2SCAN_in_the_large_cell": 0.29}, "below_conduction_band_in_HSE06_eV": 0.7}, {"transition": "(0/-1)", "above_valence_band_eV": {"HSE06": 0.76, "r2SCAN": 0.62, "r2SCAN_in_the_large_cell": 0.6}, "below_conduction_band_in_HSE06_eV": 0.38}], "parts_alone": {"Ga_Si": {"stable_charges_in_HSE06": [-1], "charge_transition_levels": []}, "Pt_Si": {"stable_charges_in_HSE06": [2, 1, 0, -1], "charge_transition_levels": [{"transition": "(+2/+1)", "above_valence_band_eV": {"HSE06": 0.05, "r2SCAN": -0.06, "r2SCAN_in_the_large_cell": -0.04}, "below_conduction_band_in_HSE06_eV": 1.09}, {"transition": "(+1/0)", "above_valence_band_eV": {"HSE06": 0.38, "r2SCAN": 0.27, "r2SCAN_in_the_large_cell": 0.26}, "below_conduction_band_in_HSE06_eV": 0.76}, {"transition": "(0/-1)", "above_valence_band_eV": {"HSE06": 0.84, "r2SCAN": 0.63, "r2SCAN_in_the_large_cell": 0.67}, "below_conduction_band_in_HSE06_eV": 0.3}]}}, "states": [{"method": "HSE06, with r²SCAN's change to the finer mesh in its energy", "charge": 1, "stable_for_fermi_levels_eV": [0.0, 0.45], "net_spin_μB": 0, "structure": "One Ga lies on a 4-fold site of Si, with 3 Si at 2.40 Å and 1 Pt at 2.50 Å. One Pt lies on a 4-fold site of Si, with 3 Si at 2.36 Å and 1 Ga at 2.50 Å. Those two atoms are 2.50 Å apart.", "energy_eV": {"HSE06": -15035.847}, "of_which_Kumagai_Oba_correction_eV": 0.139, "nearest_atoms": ["Ga 0.73 -0.72 0.72", "Pt -0.73 0.72 -0.72", "Si 0.61 2.08 -2.09", "Si -2.09 -0.62 -2.11", "Si -2.09 2.11 0.62", "Si 2.03 -2.02 -0.83", "Si 2.03 0.83 2.02", "Si -0.82 -2.02 2.02"]}, {"method": "HSE06, with r²SCAN's change to the finer mesh in its energy", "charge": 0, "stable_for_fermi_levels_eV": [0.45, 0.76], "net_spin_μB": 1, "structure": "One Pt lies on a 4-fold site of Si, with 3 Si at 2.33 to 2.35 Å and 1 Ga at 2.50 Å. One Ga lies on a 4-fold site of Si, with 3 Si at 2.39 to 2.41 Å and 1 Pt at 2.50 Å. Those two atoms are 2.50 Å apart. Its largest moments, in μB, are 0.22 on Pt and 0.21 on Si.", "energy_eV": {"HSE06": -15035.401}, "of_which_Kumagai_Oba_correction_eV": 0, "nearest_atoms": ["Pt -0.68 0.74 -0.74", "Ga 0.68 -0.74 0.74", "Si -2.08 -0.69 -1.94", "Si -2.07 1.95 0.69", "Si 0.76 2.06 -2.06", "Si -0.76 -2.09 2.09", "Si 2.05 0.74 2.07", "Si 2.05 -2.06 -0.73"]}, {"method": "HSE06, with r²SCAN's change to the finer mesh in its energy", "charge": -1, "stable_for_fermi_levels_eV": [0.76, 1.14], "net_spin_μB": 0, "structure": "One Pt lies on a 4-fold site of Si, with 3 Si at 2.30 to 2.33 Å and 1 Ga at 2.51 Å. One Ga lies on a 4-fold site of Si, with 3 Si at 2.40 to 2.42 Å and 1 Pt at 2.51 Å. Those two atoms are 2.51 Å apart.", "energy_eV": {"HSE06": -15034.637}, "of_which_Kumagai_Oba_correction_eV": 0.053, "nearest_atoms": ["Pt -0.65 0.75 -0.77", "Ga 0.65 -0.75 0.77", "Si -2.07 -0.77 -1.74", "Si -2.05 1.76 0.76", "Si 0.90 2.02 -1.98", "Si -0.71 -2.15 2.16", "Si 2.07 0.64 2.13", "Si 2.07 -2.12 -0.63"], "next_state_found": {"method": "HSE06, with r²SCAN's change to the finer mesh in its energy", "higher_by_eV": {"HSE06": 0.07}, "net_spin_μB": 2, "structure": "One Ga lies on a 4-fold site of Si, with 3 Si at 2.40 to 2.41 Å and 1 Pt at 2.50 Å. One Pt lies on a 4-fold site of Si, with 3 Si at 2.33 Å and 1 Ga at 2.50 Å. Those two atoms are 2.50 Å apart. Its largest moments, in μB, are 0.46 on Pt, 0.23 on Si, 0.22 on Si and 0.22 on Si."}}, {"method": "HSE06, with r²SCAN's change to the finer mesh in its energy", "charge": -2, "stable_for_fermi_levels_eV": null, "net_spin_μB": 1, "structure": "One Ga lies on a 4-fold site of Si, with 3 Si at 2.40 to 2.42 Å and 1 Pt at 2.48 Å. One Pt lies on a 4-fold site of Si, with 3 Si at 2.30 to 2.31 Å and 1 Ga at 2.48 Å. Those two atoms are 2.48 Å apart. Its largest moments, in μB, are 0.24 on Pt, 0.15 on Si and 0.14 on Si.", "energy_eV": {"HSE06": -15033.29}, "of_which_Kumagai_Oba_correction_eV": 0.3}], "search": {"charges_tried": [-5, -4, -3, -2, -1, 0, 1, 2, 3], "r2SCAN_relaxations_in_the_small_cell": 390, "r2SCAN_relaxations_in_the_main_cell": 17, "HSE06_relaxations": 7}, "host_crystal": {"lattice": "relaxed in r²SCAN", "primitive_cell_Å": ["0.0000 2.7221 -2.7221", "-2.7221 -2.7221 0.0000", "0.0000 2.7221 2.7221"], "atoms_Å": ["Si -2.0415 0.6805 -2.0416", "Si -0.6805 2.0416 2.0416"], "static_permittivity_in_r2SCAN_xx_yy_zz": [11.7, 11.7, 11.7], "supercells": {"small": {"atoms": 64, "nearest_image_Å": 10.9}, "main": {"atoms": 216, "nearest_image_Å": 16.3, "matrix": [[-3, -6, -3], [-3, 0, 3], [-3, 0, -3]], "k_point": [0.23, -0.23, -0.25]}, "large": {"atoms": 512, "nearest_image_Å": 21.8}}}, "notes_on_the_results": {"notes_with_values_in_HSE06_unless_they_name_another_method": ["Ga_Si–Pt_Si(-1) has another spin within 0.1 eV, so its spin is undecided.", "Pt_Si(0) has another spin within 0.1 eV, so its spin is undecided.", "Pt_Si(-1) has another spin within 0.1 eV, so its spin is undecided."]}, "run_times": ["search of many r²SCAN relaxations, four at a time, in the small cell, 13 runs (64 atoms): 311 to 1,046 s each on 16 vCPUs (AMD EPYC).", "r²SCAN relaxation, in the main cell, 21 runs: 70 to 1,079 s each on 8 vCPUs (AMD EPYC).", "HSE06 band edges, in the primitive cell (2 atoms): 7 s on 32 vCPUs (AMD EPYC).", "r²SCAN band edges, in the primitive cell, 2 runs (2 atoms): 6 to 14 s each on 32 vCPUs (AMD EPYC).", "HSE06 relaxation, in the main cell, 8 runs: 7 to 18 s each on one H100.", "r²SCAN single point, in the main cell on 2×2×2 k-points, 15 runs: 87 to 294 s each on 16 vCPUs (AMD EPYC).", "r²SCAN single point, in the main cell, 5 runs: 58 to 178 s each on 8 vCPUs (AMD EPYC).", "r²SCAN relaxation, in the large cell: 113 s on 32 vCPUs (AMD EPYC).", "r²SCAN relaxation, in the large cell, 3 runs: 9 to 15 s each on one H100."]}